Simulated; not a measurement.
{"formula": "Ni8Al", "space_group": "I4/mmm", "property": "magnetic ground state among collinear orders", "method": {"name": "r²SCAN", "program": "dft", "known_error": "On metals of V to Ni other than oxides and halides in our tests, it told rightly whether a magnet has a net moment or is an antiferromagnet in 82 of 96, made strong magnets' net moments 14% too large on average, and gave moments to 13 of 22 that have no magnetic order. Its competing phases and elements may have used one too. Put on one zero, their energies agreed within 0.13 meV per atom in nine of ten, but about one magnetic run in fifty ended in another state."}, "notes": ["The moments are spins alone, and a site's is that within a sphere whose radius is about 0.4 of its atom's shortest bond.", "A label such as Ni1 counts that element's sites, in the structure's order.", "Moments that are too large can reverse the polarisation's sign, as they do in iron.", "In our tests r²SCAN made most magnetic metals' net moments too large, a few by over half. A weak moment can be several times too large, and even a large one may not be real."], "caution": "Some of these results are doubtful; see the notes after them.", "structure": {"cell": {"a": 7.411, "c": 3.506}, "sites": [["Ni", "8h", 0.3322, 0.3322, 0], ["Ni", "8i", 0.3348, 0, 0], ["Al", "2a", 0, 0, 0]], "relaxed_in": "r²SCAN", "starting_structure": "a calculated one from the Alexandria database"}, "values": {"magnetic_order": "ferromagnetic", "kind_of_order_is_decided_in_this_method": true, "net_moment_μB_per_formula_unit": 4.07, "magnetisation_T": 0.49, "site_moments_μB": {"Ni1": 0.55, "Ni2": 0.6, "Al": -0.04}, "spin_polarisation_at_fermi_level_percent": -58, "list_of_orders": [{"order": "parallel spins", "energy_meV_per_magnetic_atom": 0}, {"order": "spins opposed in all of the Ni2–Ni2 pairs at 2.45 Å, half of the Ni1–Ni1 pairs at 2.46 Å, none at 2.49 Å and none of the Ni2–Ni2 pairs at 3.51 Å (0.3 to 0.6 μB on Ni)", "energy_meV_per_magnetic_atom": 31}, {"order": "spins opposed in none of the Ni2–Ni2 pairs at 2.45 Å, all of the Ni1–Ni1 pairs at 2.46 Å, none at 2.49 Å and none of the Ni2–Ni2 pairs at 3.51 Å (0.4 μB on Ni)", "energy_meV_per_magnetic_atom": 37}]}, "ground_state": {"method": "r²SCAN", "program": "dft", "energy_above_hull_meV_per_atom": 24}, "notes_on_the_results": {"notes": ["By their coarse meshes of k-points, the list's energies can be several meV off.", "The polarisation is averaged over about 0.1 eV, and is negative since it favours the minority spin.", "This is the lowest state found from 11 collinear starts. The list's distances and energies, per Ni, are from rougher runs with fewer k-points, on the structure relaxed from parallel spins. With the two compared states relaxed and with the full k-points, the best other state lies 29 meV per Ni higher. The list leaves out further states, from +42 up."]}}